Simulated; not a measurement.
{"material": "amorphous SiO₂/largely crystalline HfO₂ with an oxide layer of 50% Al and 50% La", "family": "dipole layers between amorphous silica and largely crystalline hafnia", "design": {"dopant": "Al", "codopant": "La", "share": 50}, "added_cations_1e14_per_cm2": {"Al": 3.63, "La": 3.63}, "method": "Learned potentials made this structure. NEP89 quenched the two films, and PET-MAD relaxed them, and then, with every mass set to 25 u, melted the middle of the stack at 5000 K, held it at 3200 K for 4.5 ps, cooled it to 1400 K in 9 ps and then to 100 K, and relaxed it. r²SCAN at 500 eV (PAW, Γ point, dipole correction) then relaxed it for up to 12 steps, towards 0.12 eV/Å. Atoms tagged 0 stayed where the potentials put them, and those tagged 2 moved as one body. The undoped stacks' and crystalline oxides' values were calculated beforehand in the DFT code, with the same PAW files. A threshold shift is the vacuum step of a blank, which is the same stack with a layer of HfO₂, less this stack's.", "check_against_measurements": "This method missed its check: for six elements, differences between mean shifts were 0.32 V off, where 0.25 was allowed and predicting no change gives 0.44. That supports a large change's direction, and not its size. The other quantities are unchecked. Measured with Al alone, in other stacks: +40 mV for each 10¹⁴/cm² (Suarez-Segovia et al., IEEE Electron Device Letters), and +0.12 V for 0.56 nm of its oxide (Zheng et al., IEEE Transactions on Electron Devices, 2022).", "limits": "There is no silicon channel, gate metal or fixed charge, and the layer was put at the interface by hand. The potentials have no explicit long-range electrostatics. PET-MAD's energies favour large dipoles more than r²SCAN's do, so it probably exaggerates differences between layers. The slab's free faces can set its gap. The melt's height is fixed by an assumed volume for each oxide, which the added thickness mostly repeats.", "note": "This is one small glass. Its step scatters from glass to glass by 0.6 to 1.2 V, depending on the layer, so only the mean of many is a prediction. A state's shares are as the DFT code divides it among the atoms, and another division would give other shares.", "zero_of_the_shifts": "The blank only adds HfO₂ to HfO₂, which should shift nothing, yet its vacuum step lies 0.26 ± 0.05 V from that of the stack with no layer, for an unknown cause. So the zero of these shifts is unsure by about that much, and those from the blank were mostly more negative than the measured ones.", "threshold_shift_of_all_cells_V": {"mean": -0.405, "standard_error": 0.08, "cells": 128, "mean_from_the_stack_with_no_layer": -0.14}, "r2SCAN": {"vacuum_step_hafnia_less_silica_eV": -2.497, "slab_gap_eV": 3.735, "highest_filled_state_shares": {"Si": 0.04, "O": 0.95, "Hf": 0.01, "La": 0.0, "Al": 0.0}, "lowest_empty_state_shares": {"Si": 0.0, "O": 0.4, "Hf": 0.59, "La": 0.01, "Al": 0.0}, "threshold_shift_V": 0.656, "largest_force_left_eV_per_angstrom": 0.1, "dopants": {"Al": {"effective_coordination_number": 4.06, "oxygen_bond_angstrom": 1.784, "share_of_its_oxygens_on_Si": 0.44, "share_of_its_oxygens_on_Hf": 0.5}, "La": {"effective_coordination_number": 5.38, "oxygen_bond_angstrom": 2.409, "share_of_its_oxygens_on_Si": 0.44, "share_of_its_oxygens_on_Hf": 0.68}}, "Si_O_Si_bridges": 39, "oxygens_on_one_Si": 18, "O_O_bonds": 0}, "structure_from_the_learned_potentials": {"cell_angstrom": [10.5, 10.5, 29.0], "elements": "Si O O O O Si Si O O O Si O Si O O Si Si O Si Si O O O O O O O Si O O Si O O O O O O O Si O Si Si O O Si O Si O O O O Si O O O O Si O O O Si O O Si O O Si O O Si Si Si O O O O Hf O O Hf Hf O O O O O Hf O O O O O Hf O O O Hf O O O O O O Hf O O Hf Hf Hf O O O O O Hf O O Hf Hf Hf O O Hf O O Hf O O O O Hf Hf O O Hf O Hf O Hf Hf O Hf Hf O O O O La Al O Al O O La O O O O Al O La La Al O", "tags": "11111010010010001101010101001101001111001001101010010010000111100101101111211121121112111212112221221111212212122111111222222121212211222212222211111111111111111111", "positions_angstrom": [[6.17, 4.014, 14.954], [6.987, 7.481, 13.986], [3.157, 7.989, 11.483], [6.587, 1.449, 12.583], [9.696, 4.694, 14.283], [1.683, 9.349, 5.842], [9.129, 6.926, 9.523], [3.358, 4.165, 8.438], [4.925, 0.256, 5.6], [8.5, 8.211, 10.197], [9.61, 0.079, 6.027], [5.833, 0.377, 8.067], [2.206, 2.0, 13.32], [0.012, 7.313, 8.719], [5.95, 8.423, 5.27], [5.747, 9.278, 8.336], [8.681, 2.512, 9.856], [3.22, 3.118, 13.838], [7.364, 8.308, 6.114], [6.619, 0.093, 13.43], [2.105, 6.207, 7.686], [0.421, 4.16, 12.127], [8.967, 1.576, 5.848], [8.165, 10.072, 13.677], [4.511, 8.769, 7.391], [5.261, 8.712, 9.773], [7.072, 8.589, 7.698], [4.584, 9.181, 5.797], [6.72, 3.896, 13.423], [1.786, 1.86, 11.759], [1.116, 0.447, 8.147], [2.614, 0.619, 14.085], [8.209, 4.13, 6.539], [3.106, 8.949, 5.119], [8.922, 2.561, 12.981], [9.61, 5.951, 10.74], [7.536, 3.199, 10.85], [6.054, 9.43, 12.437], [8.014, 2.541, 6.771], [8.266, 6.064, 8.439], [0.428, 9.129, 14.511], [0.682, 6.831, 7.314], [0.907, 7.991, 6.236], [7.452, 8.747, 16.334], [5.778, 7.909, 12.98], [1.533, 2.036, 8.132], [7.412, 2.824, 12.427], [8.243, 2.182, 8.342], [1.536, 5.144, 10.061], [2.145, 10.183, 7.154], [6.48, 2.259, 6.363], [2.564, 0.898, 10.686], [10.131, 0.107, 7.584], [10.202, 5.732, 6.658], [7.225, 4.916, 15.851], [7.892, 6.78, 5.945], [8.597, 5.654, 6.889], [3.987, 2.076, 7.172], [8.492, 9.428, 5.707], [9.93, 3.55, 9.749], [0.115, 4.694, 10.654], [3.896, 6.378, 9.604], [9.101, 1.121, 10.503], [5.31, 1.259, 6.804], [0.48, 10.253, 5.148], [3.488, 1.83, 9.744], [3.064, 2.584, 8.37], [1.418, 0.084, 9.747], [5.534, 6.979, 11.683], [2.675, 5.5, 9.005], [4.428, 7.542, 10.588], [10.187, 3.483, 13.37], [0.211, 10.267, 15.615], [3.677, 5.385, 20.234], [1.971, 9.302, 22.067], [9.118, 0.197, 18.131], [0.042, 9.408, 18.836], [5.063, 5.483, 18.073], [8.97, 9.302, 22.066], [2.946, 9.197, 13.053], [1.985, 6.862, 19.832], [3.722, 8.976, 23.88], [1.78, 0.158, 18.292], [3.84, 0.314, 16.806], [10.294, 3.408, 16.69], [1.967, 1.33, 21.866], [9.2, 4.961, 16.111], [0.34, 5.352, 20.176], [0.816, 2.74, 19.156], [5.47, 4.051, 22.066], [6.858, 2.914, 19.776], [8.971, 4.054, 22.069], [7.35, 9.614, 18.166], [1.854, 8.376, 14.839], [3.72, 1.283, 23.82], [0.219, 6.536, 23.83], [3.722, 10.415, 22.349], [1.621, 8.23, 18.127], [7.221, 6.534, 23.825], [1.972, 4.054, 22.064], [0.232, 7.888, 20.186], [7.096, 0.112, 20.134], [3.805, 0.164, 20.06], [5.564, 1.534, 19.699], [0.223, 3.724, 23.879], [3.456, 10.49, 11.623], [5.47, 7.83, 23.456], [0.22, 10.417, 22.35], [5.298, 6.653, 19.69], [7.219, 3.724, 23.881], [2.247, 5.577, 18.185], [0.22, 8.978, 23.879], [8.968, 1.33, 21.869], [3.628, 7.975, 19.825], [3.501, 9.312, 18.175], [3.772, 2.725, 19.297], [0.022, 6.259, 16.881], [0.536, 4.468, 18.256], [9.05, 6.505, 19.758], [8.97, 7.83, 23.456], [8.972, 6.582, 21.872], [3.722, 6.534, 23.828], [5.47, 2.579, 23.455], [5.468, 1.329, 21.869], [0.22, 1.284, 23.822], [2.171, 1.437, 19.818], [7.219, 8.976, 23.88], [2.217, 5.528, 15.162], [5.468, 6.577, 21.872], [5.732, 8.331, 18.475], [8.97, 2.579, 23.455], [1.97, 7.831, 23.459], [9.047, 4.91, 18.434], [7.17, 5.968, 20.195], [0.221, 5.169, 22.356], [5.471, 9.301, 22.063], [3.721, 5.168, 22.354], [7.221, 1.283, 23.826], [1.864, 6.985, 16.297], [7.221, 5.166, 22.354], [1.969, 6.582, 21.875], [1.971, 2.579, 23.451], [7.222, 10.417, 22.352], [3.72, 3.725, 23.879], [5.767, 2.65, 15.677], [5.856, 0.086, 14.828], [0.811, 9.481, 12.939], [9.441, 9.756, 11.459], [3.324, 4.222, 15.181], [3.662, 7.837, 16.811], [5.342, 1.037, 16.192], [3.086, 3.512, 16.823], [9.741, 8.036, 14.568], [8.886, 2.052, 19.587], [0.302, 0.251, 20.292], [0.767, 2.464, 14.063], [8.729, 8.192, 18.753], [4.461, 8.066, 13.939], [8.136, 8.639, 14.733], [4.886, 5.008, 14.975], [1.625, 1.432, 16.239], [5.648, 7.025, 16.122], [3.712, 4.338, 18.362], [6.166, 0.797, 17.795]]}, "structure_after_r2SCAN": {"cell_angstrom": [10.5, 10.5, 29.0], "elements": "Si O O O O Si Si O O O Si O Si O O Si Si O Si Si O O O O O O O Si O O Si O O O O O O O Si O Si Si O O Si O Si O O O O Si O O O O Si O O O Si O O Si O O Si O O Si Si Si O O O O Hf O O Hf Hf O O O O O Hf O O O O O Hf O O O Hf O O O O O O Hf O O Hf Hf Hf O O O O O Hf O O Hf Hf Hf O O Hf O O Hf O O O O Hf Hf O O Hf O Hf O Hf Hf O Hf Hf O O O O La Al O Al O O La O O O O Al O La La Al O", "tags": "11111010010010001101010101001101001111001001101010010010000111100101101111211121121112111212112221221111212212122111111222222121212211222212222211111111111111111111", "positions_angstrom": [[6.348, 3.863, 15.022], [7.03, 7.373, 13.963], [3.192, 7.895, 11.47], [6.731, 1.314, 12.507], [9.84, 4.542, 14.362], [1.683, 9.349, 5.842], [9.134, 6.912, 9.526], [3.358, 4.165, 8.438], [4.925, 0.256, 5.6], [8.512, 8.202, 10.205], [9.61, 0.079, 6.027], [5.833, 0.377, 8.067], [2.33, 1.89, 13.336], [0.012, 7.313, 8.719], [5.95, 8.423, 5.27], [5.747, 9.278, 8.336], [8.772, 2.522, 9.824], [3.376, 2.945, 13.923], [7.364, 8.308, 6.114], [6.718, -0.025, 13.386], [2.105, 6.207, 7.686], [0.416, 4.082, 12.1], [8.967, 1.576, 5.848], [8.252, 9.908, 13.607], [4.511, 8.769, 7.391], [5.285, 8.695, 9.775], [7.072, 8.589, 7.698], [4.584, 9.181, 5.797], [6.848, 3.731, 13.48], [1.902, 1.816, 11.778], [1.116, 0.447, 8.147], [2.682, 0.48, 14.074], [8.209, 4.13, 6.539], [3.106, 8.949, 5.119], [9.036, 2.414, 13.041], [9.627, 5.94, 10.746], [7.677, 3.176, 10.894], [6.056, 9.334, 12.439], [8.014, 2.541, 6.771], [8.266, 6.064, 8.439], [0.494, 8.948, 14.536], [0.682, 6.831, 7.314], [0.907, 7.991, 6.236], [7.559, 8.638, 16.321], [5.813, 7.804, 12.961], [1.533, 2.036, 8.132], [7.546, 2.703, 12.441], [8.243, 2.182, 8.342], [1.577, 5.175, 10.114], [2.145, 10.183, 7.154], [6.48, 2.259, 6.363], [2.621, 0.843, 10.672], [10.131, 0.107, 7.584], [10.202, 5.732, 6.658], [7.401, 4.784, 15.898], [7.892, 6.78, 5.945], [8.597, 5.654, 6.889], [3.987, 2.076, 7.172], [8.492, 9.428, 5.707], [9.988, 3.593, 9.663], [0.141, 4.692, 10.646], [3.932, 6.36, 9.554], [9.267, 1.154, 10.463], [5.31, 1.259, 6.804], [0.48, 10.253, 5.148], [3.511, 1.798, 9.726], [3.064, 2.584, 8.37], [1.44, 0.061, 9.744], [5.574, 6.904, 11.644], [2.675, 5.5, 9.005], [4.471, 7.493, 10.558], [10.291, 3.369, 13.38], [0.326, 10.098, 15.643], [3.863, 5.252, 20.292], [2.164, 9.18, 22.116], [9.288, 0.031, 18.177], [0.214, 9.249, 18.884], [5.234, 5.33, 18.118], [9.162, 9.18, 22.115], [2.99, 9.073, 13.037], [2.174, 6.723, 19.878], [3.914, 8.854, 23.929], [1.949, 0.014, 18.325], [4.014, 0.152, 16.825], [10.46, 3.229, 16.768], [2.16, 1.208, 21.915], [9.372, 4.791, 16.191], [0.539, 5.22, 20.22], [0.994, 2.599, 19.247], [5.663, 3.929, 22.115], [7.028, 2.752, 19.81], [9.164, 3.932, 22.118], [7.523, 9.441, 18.172], [1.928, 8.203, 14.847], [3.913, 1.161, 23.869], [0.412, 6.414, 23.88], [3.915, 10.293, 22.398], [1.788, 8.073, 18.176], [7.414, 6.412, 23.874], [2.164, 3.932, 22.113], [0.405, 7.748, 20.239], [7.275, -0.042, 20.172], [3.984, 0.022, 20.12], [5.748, 1.362, 19.736], [0.416, 3.602, 23.928], [3.478, 10.38, 11.586], [5.663, 7.708, 23.505], [0.412, 10.295, 22.399], [5.489, 6.497, 19.722], [7.412, 3.602, 23.93], [2.441, 5.426, 18.243], [0.412, 8.856, 23.928], [9.161, 1.208, 21.918], [3.816, 7.83, 19.846], [3.655, 9.167, 18.193], [3.952, 2.571, 19.348], [0.212, 6.072, 16.957], [0.737, 4.309, 18.312], [9.233, 6.352, 19.796], [9.162, 7.708, 23.506], [9.164, 6.46, 21.921], [3.915, 6.412, 23.877], [5.663, 2.457, 23.504], [5.661, 1.207, 21.918], [0.413, 1.162, 23.871], [2.347, 1.285, 19.859], [7.411, 8.854, 23.929], [2.422, 5.393, 15.225], [5.661, 6.455, 21.921], [5.938, 8.143, 18.51], [9.163, 2.457, 23.504], [2.162, 7.709, 23.509], [9.233, 4.729, 18.507], [7.362, 5.824, 20.252], [0.414, 5.047, 22.406], [5.664, 9.179, 22.113], [3.914, 5.046, 22.404], [7.414, 1.161, 23.876], [2.012, 6.85, 16.325], [7.414, 5.044, 22.403], [2.162, 6.46, 21.924], [2.163, 2.457, 23.501], [7.414, 10.295, 22.402], [3.913, 3.603, 23.929], [5.973, 2.516, 15.788], [5.991, 0.016, 14.803], [0.852, 9.315, 12.968], [9.602, 9.737, 11.352], [3.49, 4.059, 15.248], [3.809, 7.712, 16.829], [5.515, 0.89, 16.221], [3.236, 3.353, 16.885], [9.805, 7.866, 14.645], [9.059, 1.889, 19.601], [0.494, 0.096, 20.337], [0.901, 2.378, 14.066], [8.905, 8.016, 18.762], [4.501, 7.935, 13.928], [8.207, 8.504, 14.694], [5.051, 4.84, 15.041], [1.747, 1.262, 16.236], [5.78, 6.879, 16.12], [3.892, 4.179, 18.408], [6.328, 0.618, 17.83]]}, "run_times": ["melt and quench of 2 cells with the learned potential PET-MAD, 64 runs (164 atoms): 2,289 to 4,539 s each on 4 vCPUs (AMD EPYC, Intel Xeon).", "r²SCAN relaxation, 128 runs (164 atoms): 127 to 995 s each on 16 vCPUs (AMD EPYC, Intel Xeon).", "HSE06 single point, 4 runs (164 atoms): 463 to 758 s each on 16 vCPUs (AMD EPYC)."]}